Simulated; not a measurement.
{"formula": "Fe3Ir", "space_group": "Immm", "property": "Bader charges", "method": {"name": "r²SCAN, with Bader's analysis of the density", "program": "our DFT code", "known_error": "In our tests on over 100 crystals, our DFT code's and VASP's mean charges of an element differed by 0.01 e in the median, and by about 0.3 e at most, in perchlorates, where our DFT code's match a calculation with all the electrons."}, "notes": ["Sites are numbered by element in the order of the structure's list, and are given only where an element's atoms differ by 0.05 e or more.", "A Bader charge is not an oxidation state: in a salt it's usually smaller, and in an alloy it also counts how the atoms share the space.", "Our own script averages the atoms' charges, and gives any maximum of the density on a bond between two like atoms of a non-metal or metalloid to those atoms.", "Electrons between the atoms, as in an electride, count as an atom's unless the density has a maximum there.", "The values leave out spin–orbit coupling.", "The remaining notes are on the crystal's structure and ground state.", "r²SCAN puts the magnetic metals Cr, Fe and Co too low in energy beside many of their compounds, so one that has been made can seem unstable, most of all where that element is among its competing phases.", "The magnetic orders were compared without spin–orbit coupling, which is strong on Ir, and can change which is lowest.", "r²SCAN can give a metal moments that are too large, or that the real one lacks, and can choose the wrong order."], "values": {"mean_charges_e": {"Fe": 0.36, "Ir": -1.09}, "charges_of_unlike_sites_e": {"Fe1": 0.41, "Fe2": 0.34}, "mean_basin_volumes_Å3": {"Fe": 10.8, "Ir": 18.2}}, "structure": {"cell": {"a": 2.918, "b": 4.172, "c": 8.342}, "sites": [["Fe", "2a", 0, 0, 0], ["Fe", "4j", 0.5, 0, 0.2464], ["Ir", "2c", 0.5, 0.5, 0]], "relaxed_in": "r²SCAN", "starting_structure": "a calculated one from the Alexandria database"}, "ground_state": {"method": "r²SCAN", "program": "our DFT code", "energy_above_hull_meV_per_atom": 7, "magnetic_order": "ferromagnetic"}, "notes_on_the_results": {"notes": ["The remaining notes are on the crystal's structure and ground state.", "The crystal lies 7 meV per atom above another structure of this formula, one built by analogy with a form of Fe₃Co, in space group P4/mmm."]}, "run_times": {"this_property": ["Our DFT code, r²SCAN single point with Bader charges (4 atoms, 4,096 k-points, spin-polarised): 35 s on 16 vCPUs (AMD EPYC)."]}}